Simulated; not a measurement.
{"formula": "Rh2S3", "space_group": "Pbcn", "property": "an insulator's optical gap, which is its quasiparticle gap less the exciton's binding", "method": {"name": "G₀W₀ with the Wannier–Mott model, starting from the crystal as relaxed in r²SCAN", "program": "dft", "as_run": ["Optical gap by G₀W₀, with the Wannier–Mott model in place of the Bethe–Salpeter equation, in the DFT code, from r²SCAN's states on its structure from r²SCAN. Spin–orbit coupling, phonons and the ions' screening are left out."], "by_quantity": ["optical gap: G₀W₀ and the Wannier–Mott model, for the lowest exciton, which may be dark or indirect; with the binding by the Wannier–Mott model"], "in_general": "The lowest singlet exciton's binding energy is taken off G₀W₀'s gap from r²SCAN. Spin–orbit coupling, phonons and the ions' screening are left out. The result missed 45 measured optical gaps above 3 eV by 0.4 eV on average, against HSE06's 0.8. It averaged 0.3 eV too low above 5 eV. Those tests extrapolated the basis, where this calculation takes the DFT code's correction for it, and their errors needn't hold where compact d or f levels form a band edge. The DFT code calculates the quasiparticle levels and solves the equation. Our own scripts extrapolate both in k-points, apply the DFT code's correction for the incomplete basis, subtract the binding from the gap, and use the Wannier–Mott formula for an exciton that is too wide.", "caveats": ["No parameter was fitted to measurement, but r²SCAN is G₀W₀'s usual start here because it came nearest to measured gaps in tests, which may have included this crystal."]}, "notes": ["Optical gap by G₀W₀, with the Wannier–Mott model in place of the Bethe–Salpeter equation, in the DFT code, from r²SCAN's states on its structure from r²SCAN. Spin–orbit coupling, phonons and the ions' screening are left out."], "caution": "Some of these results are doubtful; see the notes after them.", "structure": {"cell": {"a": 8.513, "b": 6.005, "c": 6.163}, "sites": [["Rh", "8d", 0.1064, 0.2487, 0.0327], ["S", "4c", 0, 0.548, 0.25], ["S", "8d", 0.1515, 0.1092, 0.3935]], "relaxed_in": "r²SCAN", "starting_structure": "a measured one from the Crystallography Open Database"}, "values": {"optical_gap_by_G₀W₀_and_the_Wannier–Mott_model_in_eV": "0.75 (with the binding by the Wannier–Mott model)", "energy_of_the_lowest_direct_exciton_by_G₀W₀_and_the_Wannier–Mott_model_in_eV": 0.75, "excess_of_the_least_direct_gap_over_the_band_gap_by_G₀W₀_before_the_exciton_in_eV": 0, "binding_energy_of_the_exciton_that_the_optical_gap_counts_in_eV": "0.01 (by the Wannier–Mott model)", "band_gap_by_G₀W₀_before_the_exciton_in_eV": 0.76, "is_found_to_have_a_dark_or_weak_lowest_exciton_with_no_bright_line_within_0.4_eV_(counted_as_no_if_its_brightness_isn't_calculated)": false}, "notes_on_the_results": {"notes": ["Band gap by G₀W₀: 0.76 eV, direct, at Γ.", "The bands' curvature at r²SCAN's least direct gap suggests an exciton with a radius of 25 Å, too wide for the equation's k-meshes, so the equation wasn't tried. The Wannier–Mott model stands in, with r²SCAN's masses and an electronic permittivity of 20.58 by perturbation theory. It gives a binding energy of 0.01 eV. The exciton's brightness isn't calculated.", "Optical gap: 0.75 eV, with a numerical error of about 0.25 eV. That error's share from the basis isn't measured for this crystal, but is taken as 40% of G₀W₀'s correction for it, and at least 0.25 eV.", "The compact d levels of Rh converge very slowly with the basis in GW, so where they form a band edge, the gap rests on the DFT code's correction for that basis, and may be off by a few tenths of an eV. But its accuracy isn't established for Rh, where the error may be larger."], "on_the_method": {"caveats": ["The bands' curvature at r²SCAN's least direct gap suggests an exciton with a radius of 25 Å, too wide for the equation's k-meshes, so the equation wasn't tried. The Wannier–Mott model stands in, with r²SCAN's masses and an electronic permittivity of 20.58 by perturbation theory. It gives a binding energy of 0.01 eV.", "The compact d levels of Rh converge very slowly with the basis in GW, so where they form a band edge, the gap rests on the DFT code's correction for that basis, and may be off by a few tenths of an eV. But its accuracy isn't established for Rh, where the error may be larger."], "uncertainty_of_the_calculation": {"optical gap": "0.25 eV"}}}, "run_times": {"this_calculation": ["G₀W₀@r²SCAN quasiparticle energies with their ground state (20 atoms, 8 k-points, 819 bands, 100 eV screening cutoff): 3.5 min on 4 vCPUs (AMD EPYC).", "G₀W₀@r²SCAN quasiparticle energies with their ground state (20 atoms, 18 k-points, 819 bands, 100 eV screening cutoff): 7.5 min on 16 vCPUs (AMD EPYC).", "G₀W₀@r²SCAN quasiparticle energies without the basis correction, with their ground state (20 atoms, 18 k-points, 819 bands, 100 eV screening cutoff): 69 s on 4 vCPUs (Intel Xeon).", "G₀W₀@r²SCAN quasiparticle energies with the basis correction, with their ground state (20 atoms, 18 k-points, 533 bands, 100 eV screening cutoff): 66 s on 4 vCPUs (Intel Xeon).", "r²SCAN single point with band energies (20 atoms, 72 k-points, bands at 7 k-points): 16 s on 4 vCPUs (AMD EPYC).", "r²SCAN single point with band energies (20 atoms, 108 k-points, bands at 53 k-points): 11 s on 16 vCPUs (AMD EPYC).", "r²SCAN DFPT permittivity and Born charges with their ground state (20 atoms, 240 k-points, 1,152-point k-mesh for the field's response in a reduced basis): 7.7 min on 32 vCPUs (Intel Xeon).", "Together these used 6.5 vCPU-hours."]}}